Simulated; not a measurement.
{"formula": "C15H20O2", "space_group": "Cc", "property": "electric field gradients and quadrupole couplings", "method": {"name": "r²SCAN+rVV10", "program": "dft", "known_error": "In our tests on 74 crystals, 83 quadrupole couplings of various elements lay typically 10% from the measured ones, and within 25% four times in five, though small ones can be far off."}, "notes": ["The gradients are for atoms at rest. Vzz is the tensor's principal value of largest size. A coupling is the size of eQVzz/h, for the isotope's tabulated quadrupole moment Q (Stone, IAEA, INDC(NDS)-0833, 2021). A site's number counts its element's sites in the structure's order.", "Our tests had no ²H. Where water or a CH₃, NH₃ or NH₄ group turns, a measured coupling is an average, and can be far smaller.", "The remaining notes are on the crystal's structure and ground state.", "In a crystal of molecules, the gap in r²SCAN+rVV10 was typically 35 to 45% narrower than by G₀W₀ in our tests."], "values": {"sites": {"C1": {"Vzz_1e21_V_per_m2": 0.67, "asymmetry": 0.26}, "C2": {"Vzz_1e21_V_per_m2": 2.78, "asymmetry": 0.31}, "C3": {"Vzz_1e21_V_per_m2": 0.84, "asymmetry": 0.53}, "C4": {"Vzz_1e21_V_per_m2": 0.85, "asymmetry": 0.4}, "C5": {"Vzz_1e21_V_per_m2": 2.49, "asymmetry": 0.12}, "C6": {"Vzz_1e21_V_per_m2": 0.63, "asymmetry": 0.35}, "C7": {"Vzz_1e21_V_per_m2": 0.73, "asymmetry": 0.24}, "C8": {"Vzz_1e21_V_per_m2": 0.69, "asymmetry": 0.54}, "C9": {"Vzz_1e21_V_per_m2": 0.41, "asymmetry": 0.72}, "C10": {"Vzz_1e21_V_per_m2": 5.5, "asymmetry": 0.18}, "C11": {"Vzz_1e21_V_per_m2": 2.49, "asymmetry": 0.15}, "C12": {"Vzz_1e21_V_per_m2": 5.51, "asymmetry": 0.18}, "C13": {"Vzz_1e21_V_per_m2": 1.71, "asymmetry": 0.53}, "C14": {"Vzz_1e21_V_per_m2": 1.68, "asymmetry": 0.55}, "C15": {"Vzz_1e21_V_per_m2": 2.89, "asymmetry": 0.25}, "H1": {"Vzz_1e21_V_per_m2": 2.83, "asymmetry": 0.05, "isotope": "2H", "quadrupole_coupling_size_MHz": 0.196, "highest_NQR_line_MHz": 0.149}, "H2": {"Vzz_1e21_V_per_m2": 2.78, "asymmetry": 0.04, "isotope": "2H", "quadrupole_coupling_size_MHz": 0.192, "highest_NQR_line_MHz": 0.146}, "H3": {"Vzz_1e21_V_per_m2": 2.65, "asymmetry": 0.04, "isotope": "2H", "quadrupole_coupling_size_MHz": 0.183, "highest_NQR_line_MHz": 0.139}, "H4": {"Vzz_1e21_V_per_m2": 2.82, "asymmetry": 0.05, "isotope": "2H", "quadrupole_coupling_size_MHz": 0.195, "highest_NQR_line_MHz": 0.149}, "H5": {"Vzz_1e21_V_per_m2": 2.83, "asymmetry": 0.04, "isotope": "2H", "quadrupole_coupling_size_MHz": 0.195, "highest_NQR_line_MHz": 0.148}, "H6": {"Vzz_1e21_V_per_m2": 2.8, "asymmetry": 0.03, "isotope": "2H", "quadrupole_coupling_size_MHz": 0.193, "highest_NQR_line_MHz": 0.146}, "H7": {"Vzz_1e21_V_per_m2": 2.79, "asymmetry": 0.02, "isotope": "2H", "quadrupole_coupling_size_MHz": 0.193, "highest_NQR_line_MHz": 0.146}, "H8": {"Vzz_1e21_V_per_m2": 2.62, "asymmetry": 0.05, "isotope": "2H", "quadrupole_coupling_size_MHz": 0.181, "highest_NQR_line_MHz": 0.138}, "H9": {"Vzz_1e21_V_per_m2": 2.83, "asymmetry": 0.04, "isotope": "2H", "quadrupole_coupling_size_MHz": 0.196, "highest_NQR_line_MHz": 0.149}, "H10": {"Vzz_1e21_V_per_m2": 2.73, "asymmetry": 0.02, "isotope": "2H", "quadrupole_coupling_size_MHz": 0.189, "highest_NQR_line_MHz": 0.143}, "H11": {"Vzz_1e21_V_per_m2": 2.67, "asymmetry": 0.04, "isotope": "2H", "quadrupole_coupling_size_MHz": 0.185, "highest_NQR_line_MHz": 0.14}, "H12": {"Vzz_1e21_V_per_m2": 2.83, "asymmetry": 0.09, "isotope": "2H", "quadrupole_coupling_size_MHz": 0.196, "highest_NQR_line_MHz": 0.151}, "H13": {"Vzz_1e21_V_per_m2": 2.81, "asymmetry": 0.04, "isotope": "2H", "quadrupole_coupling_size_MHz": 0.195, "highest_NQR_line_MHz": 0.148}, "H14": {"Vzz_1e21_V_per_m2": 2.84, "asymmetry": 0.04, "isotope": "2H", "quadrupole_coupling_size_MHz": 0.196, "highest_NQR_line_MHz": 0.149}, "H15": {"Vzz_1e21_V_per_m2": 2.85, "asymmetry": 0.02, "isotope": "2H", "quadrupole_coupling_size_MHz": 0.197, "highest_NQR_line_MHz": 0.149}, "H16": {"Vzz_1e21_V_per_m2": 2.81, "asymmetry": 0.03, "isotope": "2H", "quadrupole_coupling_size_MHz": 0.194, "highest_NQR_line_MHz": 0.147}, "H17": {"Vzz_1e21_V_per_m2": 2.74, "asymmetry": 0.02, "isotope": "2H", "quadrupole_coupling_size_MHz": 0.189, "highest_NQR_line_MHz": 0.143}, "H18": {"Vzz_1e21_V_per_m2": 2.7, "asymmetry": 0.03, "isotope": "2H", "quadrupole_coupling_size_MHz": 0.187, "highest_NQR_line_MHz": 0.142}, "H19": {"Vzz_1e21_V_per_m2": 2.82, "asymmetry": 0.03, "isotope": "2H", "quadrupole_coupling_size_MHz": 0.195, "highest_NQR_line_MHz": 0.148}, "H20": {"Vzz_1e21_V_per_m2": 2.62, "asymmetry": 0.04, "isotope": "2H", "quadrupole_coupling_size_MHz": 0.181, "highest_NQR_line_MHz": 0.138}, "O1": {"Vzz_1e21_V_per_m2": -18.3, "asymmetry": 0.35, "Vzz_axis": "at 90° to its shortest bond (to C)", "isotope": "17O", "quadrupole_coupling_size_MHz": 11.4, "highest_NQR_line_MHz": 3.33}, "O2": {"Vzz_1e21_V_per_m2": -18.3, "asymmetry": 0.36, "Vzz_axis": "at 90° to its shortest bond (to C)", "isotope": "17O", "quadrupole_coupling_size_MHz": 11.3, "highest_NQR_line_MHz": 3.32}}}, "structure": {"cell": {"a": 7.73, "b": 21.056, "c": 8.584, "beta": 111.99}, "sites": [["C", "4a", 0, 0.0215, 0], ["C", "4a", 0.005, 0.2584, 0.1763], ["C", "4a", 0.0368, 0.3894, 0.659], ["C", "4a", 0.072, 0.4313, 0.081], ["C", "4a", 0.0755, 0.3135, 0.1327], ["C", "4a", 0.084, 0.0431, 0.4942], ["C", "4a", 0.095, 0.1727, 0.7654], ["C", "4a", 0.1079, 0.1967, 0.1956], ["C", "4a", 0.1102, 0.3289, 0.6101], ["C", "4a", 0.2362, 0.0616, 0.6565], ["C", "4a", 0.2536, 0.179, 0.7056], ["C", "4a", 0.2635, 0.2971, 0.7521], ["C", "4a", 0.3283, 0.1247, 0.6606], ["C", "4a", 0.3412, 0.2373, 0.7091], ["C", "4a", 0.4896, 0.1277, 0.6235], ["H", "4a", -0.0137, 0.1412, 0.6851], ["H", "4a", 0.0169, 0.1579, 0.1268], ["H", "4a", 0.001, 0.2931, 0.5543], ["H", "4a", 0.0303, 0.2182, 0.7715], ["H", "4a", 0.11, 0.0572, 0.0447], ["H", "4a", 0.1113, 0.4649, 0.1856], ["H", "4a", 0.1463, 0.1524, 0.8918], ["H", "4a", 0.1452, 0.0443, 0.3977], ["H", "4a", 0.151, 0.4224, 0.7209], ["H", "4a", 0.1676, 0.1824, 0.3278], ["H", "4a", 0.1642, 0.3372, 0.5102], ["H", "4a", 0.2002, 0.3107, 0.1037], ["H", "4a", 0.1953, 0.4197, 0.0538], ["H", "4a", 0.2215, 0.201, 0.1503], ["H", "4a", 0.4037, 0.4643, 0.3754], ["H", "4a", 0.4244, 0.4783, 0.5851], ["H", "4a", 0.438, 0.087, 0.0483], ["H", "4a", 0.4737, 0.0438, 0.4722], ["H", "4a", 0.4689, 0.1203, 0.2474], ["H", "4a", 0.4802, 0.4185, 0.9592], ["O", "4a", 0.2866, 0.0274, 0.78], ["O", "4a", 0.3268, 0.3188, 0.894]], "relaxed_in": "r²SCAN+rVV10", "starting_structure": "a measured one from the Crystallography Open Database"}, "ground_state": {"method": "r²SCAN+rVV10", "program": "dft", "energy_above_hull_meV_per_atom": 126, "magnetic_order": "none"}, "notes_on_the_results": {"notes": ["By Löwdin's projections, O1's p orbital along the axis of Vzz holds 1.85 electrons, and the two across it 1.43 each on average; O2's p orbital along the axis of Vzz holds 1.86 electrons, and the two across it 1.43 each on average. These counts move charge from anions to cations, so they compare only between sites with like neighbours, and to about 0.03 electron. In our tests such counts followed large changes of a gradient, but not always those of about 10%.", "The remaining notes are on the crystal's structure and ground state.", "Its volume ends 6% smaller than in the measured structure from which it began. The calculation leaves out thermal and zero-point expansion."]}, "run_times": {"this_property": ["r²SCAN+rVV10 single point with electric field gradients (74 atoms, 60 k-points): 27 s on 16 vCPUs (AMD EPYC).", "r²SCAN+rVV10 single point (74 atoms, 60 k-points): 34 s on 16 vCPUs (AMD EPYC).", "Together these used 16 vCPU-minutes."]}}